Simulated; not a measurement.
{"formula": "MnPtGeO6", "space_group": "P-31c", "property": "dielectric response", "method": {"name": "PBEsol+U (U = 3.9 eV on Mn) perturbation theory, at 0 K", "program": "dft", "known_error": "In our tests of PBEsol on magnetic insulators, nearly all with a U, the electronic permittivity was typically 17% above the measured one (17 crystals, whose mean errors ran from 5 to 40%), and the static one typically 15% off, mostly too high, and at worst by about 43% (19, many measured at room temperature)."}, "notes": ["The values leave out spin–orbit coupling.", "The remaining notes are on the crystal's structure and ground state.", "In our tests on oxides, the gap in r²SCAN with a U missed measured ones by 0.5 eV on average, and was about as often too wide as too narrow.", "r²SCAN+U can choose the wrong magnetic order, or give one to a crystal that really has none."], "caution": "The crystal's structure or ground state is in some doubt; see the notes after the results.", "values": {"static_permittivity": null, "electronic_permittivity": null, "ionic_permittivity": null, "refractive_index": null, "principal_refractive_indices": null, "birefringence": null, "reflectance_below_the_gap": null, "electronic_polarisability_Å3_per_formula_unit": null, "static_permittivity_tensor": null, "electronic_permittivity_tensor": null, "born_charges_e": null, "infrared_active_frequencies_cm-1": null, "permittivity_that_each_adds": null, "other_optical_frequencies_cm-1": null, "highest_polar_longitudinal_frequency_cm-1": null}, "structure": {"cell": {"a": 4.908, "c": 8.363}, "sites": [["Mn", "2b", 0, 0, 0], ["Pt", "2c", "1/3", "2/3", 0.25], ["Ge", "2d", "2/3", "1/3", 0.25], ["O", "12i", 0.0167, 0.3438, 0.6247]], "relaxed_in": "r²SCAN+U (U = 1.7 eV on Mn)", "starting_structure": "a calculated one from the Alexandria database"}, "ground_state": {"method": "r²SCAN+U", "program": "dft", "energy_above_hull_meV_per_atom": 117, "magnetic_order": "ferromagnetic", "kind_of_order_is_decided_in_this_method": false}, "notes_on_the_results": {"notes": ["No permittivity is given. In r²SCAN+U the gap is under 0.3 eV, so the crystal was relaxed again in PBEsol+U, with a U of 3.9 eV on Mn. These results are for that crystal, and the structure that is given is the one from which it began. The new cell is 5.5% larger. In PBEsol+U the crystal has no gap, so it screens a steady field completely.", "The remaining notes are on the crystal's structure and ground state.", "The magnetic order is undecided, since the lowest states are too close to rank with confidence.", "The gap depends on the order: in r²SCAN+U and on the same k-points, another state, with opposed spins and no net moment, has a gap of 0.38 eV."]}, "run_times": {"this_property": ["PBEsol+U single point, 12 runs (18 atoms, spin-polarised): from 6 s (48 k-points, light settings) to 37 s (75 k-points) on 4 vCPUs (Intel Xeon), summing to 3.1 min.", "PBEsol+U single point (18 atoms, 600 k-points, spin-polarised): 29 s on 16 vCPUs (Intel Xeon).", "PBEsol+U search for the lowest filling of the orbitals, 2 runs (18 atoms, 18 k-points, spin-polarised, light settings): 12 to 15 s each on 4 vCPUs (Intel Xeon).", "PBEsol+U relaxation (18 atoms, 320 k-points, spin-polarised, 7 steps): 22 s on 16 vCPUs (Intel Xeon).", "PBEsol+U single point with band energies, 3 runs (18 atoms, 600 k-points, spin-polarised): from 20 s (bands at 43 k-points) to 24 s (bands at 151 k-points) on 16 vCPUs (Intel Xeon), summing to 65 s.", "Together these used 45 vCPU-minutes."]}}